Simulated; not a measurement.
{"material": "amorphous Y₀.₆Ca₀.₄O₁.₃ on GaN", "family": "amorphous insulators on GaN and silicon carbide", "design": {"channel": "GaN", "host": "Y", "guest": "Ca", "share": 0.4, "nitrogen": 0}, "what": "one periodic stack of amorphous Y₀.₆Ca₀.₄O₁.₃ and GaN(0001), with two interfaces", "formula": "Ca19Ga120Y28H18N120O70", "method": "Quenched from the melt with the learned potential PET-MAD, and partly relaxed in r²SCAN with the channel's inner planes held. The barriers use this stack's line-up, HSE06 edges for the channel, and dielectric-dependent PBE0 edges for the vibrating glass. The channel is two mirrored halves, whose backs are capped with hydrogen and face each other across a gap.", "check_against_measurements": {"summary": "Barriers for holes were compared with 18 photoemission values from three groups, mostly of simple oxides on GaN. A change of insulator within one group's values was 0.63 eV off, against 1.03 eV for predicting no change, but among the metal oxides alone it was hardly better than predicting no change. Barriers for electrons failed the same check (1.6 eV off, no better than no change), and oxynitrides, the interface's own dipole and the other properties are unchecked.", "properties": {"barrier for holes": {"bar": "missed, with an error in a change of 0.63 eV, where 0.5 was allowed and predicting no change gives 1.03", "least_change_taken_as_resolved": "0.65 eV"}}, "failed": {"barrier for electrons": "an error in a change of 1.63 eV, against a bar of 0.50 and 1.60 for predicting no change"}}, "known_limit": "Against 12 measured cases on GaN and SiC, ten of this method's conduction edges were within about 0.8 eV, as often high as low. MgO's was about 3 eV too low, and that of an oxide of Al and Ti 1.5 eV too high. So a change in the barrier for electrons between insulators was no better than predicting none.", "caveats": ["By our own rule, a cell is partly crystallised if its cations' strongest Bragg peak is over half a perfect crystal's. Glassy ones have 0.15 to 0.4 of it, and some lie between.", "The hybrid's gaps of these glasses can miss those of real films by about 2 eV either way. Silica's is 9.9 eV against a measured 8.9 (Afanas'ev and Stesmans, 2000), and MgO's barriers on GaN are 2.3 eV for holes and 0.1 for electrons, against a measured 1.2 and 2.8 (Supardan and colleagues, 2019)."], "quench_ps": 13.8, "partly_crystallised": false, "strongest_bragg_peak_of_the_cations": 0.362, "barriers_ev": {"electrons": 0.489, "holes": 1.717}, "r2scan_gap_at_one_k_point_ev": 2.345, "largest_force_left_ev_angstrom": 0.072, "structure_from_learned_potential": {"lattice_angstrom": [[9.567, 5.524, 0.0], [-9.567, 5.524, 0.0], [0.0, 0.0, 48.796]], "sites_fractional": [["Ga", 0.0042, 0.5054, 0.5768], ["Ga", 0.1617, 0.8323, 0.5745], ["Ga", 0.0027, 0.001, 0.5658], ["Ga", 0.1519, 0.3227, 0.577], ["Ga", 0.3423, 0.6751, 0.5768], ["Ga", 0.3372, 0.1674, 0.5755], ["Ga", 0.4901, 0.4914, 0.5763], ["Ga", 0.6695, 0.8323, 0.5761], ["Ga", 0.4955, 0.0051, 0.5759], ["Ga", 0.6767, 0.339, 0.5746], ["Ga", 0.8251, 0.6635, 0.5734], ["Ga", 0.8229, 0.1613, 0.5758], ["N", 0.1712, 0.6696, 0.5627], ["N", 0.3278, 0.9981, 0.5615], ["N", 0.1708, 0.1688, 0.561], ["N", 0.3227, 0.495, 0.5637], ["N", 0.5077, 0.8421, 0.5622], ["N", 0.5036, 0.3329, 0.562], ["N", 0.6563, 0.6618, 0.5618], ["N", 0.8341, 0.9999, 0.5614], ["N", 0.6626, 0.1658, 0.5612], ["N", 0.841, 0.5062, 0.5609], ["N", 0.9948, 0.8303, 0.5602], ["N", 0.9918, 0.3316, 0.5632], ["Ga", 0.1674, 0.6662, 0.5225], ["Ga", 0.3333, 1.0, 0.5219], ["Ga", 0.1701, 0.1698, 0.5208], ["Ga", 0.332, 0.4998, 0.5231], ["Ga", 0.5008, 0.8347, 0.5224], ["Ga", 0.5012, 0.3338, 0.5222], ["Ga", 0.6645, 0.6658, 0.522], ["Ga", 0.8307, 0.9999, 0.5209], ["Ga", 0.6656, 0.1663, 0.5218], ["Ga", 0.8348, 0.5002, 0.5216], ["Ga", 0.9995, 0.8307, 0.5203], ["Ga", 0.9989, 0.3336, 0.5227], ["N", 0.0, 0.5, 0.5087], ["N", 0.1667, 0.8333, 0.5087], ["N", 0.0, 0.0, 0.5087], ["N", 0.1667, 0.3333, 0.5087], ["N", 0.3333, 0.6667, 0.5087], ["N", 0.3333, 0.1667, 0.5087], ["N", 0.5, 0.5, 0.5087], ["N", 0.6667, 0.8333, 0.5087], ["N", 0.5, 0.0, 0.5087], ["N", 0.6667, 0.3333, 0.5087], ["N", 0.8333, 0.6667, 0.5087], ["N", 0.8333, 0.1667, 0.5087], ["Ga", 0.0, 0.5, 0.4685], ["Ga", 0.1667, 0.8333, 0.4685], ["Ga", 0.0, 0.0, 0.4685], ["Ga", 0.1667, 0.3333, 0.4685], ["Ga", 0.3333, 0.6667, 0.4685], ["Ga", 0.3333, 0.1667, 0.4685], ["Ga", 0.5, 0.5, 0.4685], ["Ga", 0.6667, 0.8333, 0.4685], ["Ga", 0.5, 0.0, 0.4685], ["Ga", 0.6667, 0.3333, 0.4685], ["Ga", 0.8333, 0.6667, 0.4685], ["Ga", 0.8333, 0.1667, 0.4685], ["N", 0.1667, 0.6667, 0.4554], ["N", 0.3333, 1.0, 0.4554], ["N", 0.1667, 0.1667, 0.4554], ["N", 0.3333, 0.5, 0.4554], ["N", 0.5, 0.8333, 0.4554], ["N", 0.5, 0.3333, 0.4554], ["N", 0.6667, 0.6667, 0.4554], ["N", 0.8333, 1.0, 0.4554], ["N", 0.6667, 0.1667, 0.4554], ["N", 0.8333, 0.5, 0.4554], ["N", 0.0, 0.8333, 0.4554], ["N", 1.0, 0.3333, 0.4554], ["Ga", 0.1667, 0.6667, 0.4153], ["Ga", 0.3333, 1.0, 0.4153], ["Ga", 0.1667, 0.1667, 0.4153], ["Ga", 0.3333, 0.5, 0.4153], ["Ga", 0.5, 0.8333, 0.4153], ["Ga", 0.5, 0.3333, 0.4153], ["Ga", 0.6667, 0.6667, 0.4153], ["Ga", 0.8333, 1.0, 0.4153], ["Ga", 0.6667, 0.1667, 0.4153], ["Ga", 0.8333, 0.5, 0.4153], ["Ga", 0.0, 0.8333, 0.4153], ["Ga", 1.0, 0.3333, 0.4153], ["N", 0.0, 0.5, 0.4022], ["N", 0.1667, 0.8333, 0.4022], ["N", 0.0, 0.0, 0.4022], ["N", 0.1667, 0.3333, 0.4022], ["N", 0.3333, 0.6667, 0.4022], ["N", 0.3333, 0.1667, 0.4022], ["N", 0.5, 0.5, 0.4022], ["N", 0.6667, 0.8333, 0.4022], ["N", 0.5, 0.0, 0.4022], ["N", 0.6667, 0.3333, 0.4022], ["N", 0.8333, 0.6667, 0.4022], ["N", 0.8333, 0.1667, 0.4022], ["Ga", 0.0, 0.5, 0.3621], ["Ga", 0.1667, 0.8333, 0.3621], ["Ga", 0.0, 0.0, 0.3621], ["Ga", 0.1667, 0.3333, 0.3621], ["Ga", 0.3333, 0.6667, 0.3621], ["Ga", 0.3333, 0.1667, 0.3621], ["Ga", 0.5, 0.5, 0.3621], ["Ga", 0.6667, 0.8333, 0.3621], ["Ga", 0.5, 0.0, 0.3621], ["Ga", 0.6667, 0.3333, 0.3621], ["Ga", 0.8333, 0.6667, 0.3621], ["Ga", 0.8333, 0.1667, 0.3621], ["N", 0.1667, 0.6667, 0.349], ["N", 0.3333, 1.0, 0.349], ["N", 0.1667, 0.1667, 0.349], ["N", 0.3333, 0.5, 0.349], ["N", 0.5, 0.8333, 0.349], ["N", 0.5, 0.3333, 0.349], ["N", 0.6667, 0.6667, 0.349], ["N", 0.8333, 1.0, 0.349], ["N", 0.6667, 0.1667, 0.349], ["N", 0.8333, 0.5, 0.349], ["N", 0.0, 0.8333, 0.349], ["N", 1.0, 0.3333, 0.349], ["H", 0.3333, 1.0, 0.3281], ["H", 0.1667, 0.1667, 0.3281], ["H", 0.3333, 0.5, 0.3281], ["H", 0.5, 0.8333, 0.3281], ["H", 0.6667, 0.6667, 0.3281], ["H", 0.6667, 0.1667, 0.3281], ["H", 0.8333, 0.5, 0.3281], ["H", 0.0, 0.8333, 0.3281], ["H", 1.0, 0.3333, 0.3281], ["Ga", 0.008, 0.5031, 0.9999], ["Ga", 0.1741, 0.8443, 0.9984], ["Ga", 0.9968, 0.9946, 0.9968], ["Ga", 0.1774, 0.331, 0.998], ["Ga", 0.3366, 0.6748, 0.0001], ["Ga", 0.3412, 0.172, 0.0016], ["Ga", 0.5048, 0.5117, 0.9984], ["Ga", 0.6766, 0.8355, 0.9982], ["Ga", 0.5051, 0.9975, 0.0093], ["Ga", 0.6646, 0.3315, 0.9985], ["Ga", 0.8361, 0.6597, 0.0014], ["Ga", 0.8457, 0.1766, 0.9974], ["N", 0.1688, 0.6741, 0.013], ["N", 0.3399, 0.0026, 0.0148], ["N", 0.1663, 0.1601, 0.0126], ["N", 0.3347, 0.5048, 0.0125], ["N", 0.5099, 0.8328, 0.0144], ["N", 0.5066, 0.3437, 0.0132], ["N", 0.6736, 0.6709, 0.0134], ["N", 0.8383, 0.0064, 0.0117], ["N", 0.6731, 0.1684, 0.0124], ["N", 0.8358, 0.491, 0.0135], ["N", 0.0025, 0.8335, 0.0124], ["N", 0.0111, 0.3375, 0.0123], ["Ga", 0.1665, 0.6677, 0.0528], ["Ga", 0.3315, 0.9998, 0.0545], ["Ga", 0.1653, 0.1654, 0.0525], ["Ga", 0.3332, 0.4998, 0.0525], ["Ga", 0.5014, 0.8304, 0.0544], ["Ga", 0.5017, 0.3359, 0.0529], ["Ga", 0.6671, 0.667, 0.0529], ["Ga", 0.8344, 0.0009, 0.052], ["Ga", 0.6708, 0.1702, 0.0536], ["Ga", 0.8339, 0.4987, 0.0531], ["Ga", 0.0004, 0.8342, 0.0525], ["Ga", 0.0022, 0.3341, 0.0524], ["N", 0.0, 0.5, 0.0663], ["N", 0.1667, 0.8333, 0.0663], ["N", 0.0, 0.0, 0.0663], ["N", 0.1667, 0.3333, 0.0663], ["N", 0.3333, 0.6667, 0.0663], ["N", 0.3333, 0.1667, 0.0663], ["N", 0.5, 0.5, 0.0663], ["N", 0.6667, 0.8333, 0.0663], ["N", 0.5, 0.0, 0.0663], ["N", 0.6667, 0.3333, 0.0663], ["N", 0.8333, 0.6667, 0.0663], ["N", 0.8333, 0.1667, 0.0663], ["Ga", 0.0, 0.5, 0.1064], ["Ga", 0.1667, 0.8333, 0.1064], ["Ga", 0.0, 0.0, 0.1064], ["Ga", 0.1667, 0.3333, 0.1064], ["Ga", 0.3333, 0.6667, 0.1064], ["Ga", 0.3333, 0.1667, 0.1064], ["Ga", 0.5, 0.5, 0.1064], ["Ga", 0.6667, 0.8333, 0.1064], ["Ga", 0.5, 0.0, 0.1064], ["Ga", 0.6667, 0.3333, 0.1064], ["Ga", 0.8333, 0.6667, 0.1064], ["Ga", 0.8333, 0.1667, 0.1064], ["N", 0.1667, 0.6667, 0.1196], ["N", 0.3333, 1.0, 0.1196], ["N", 0.1667, 0.1667, 0.1196], ["N", 0.3333, 0.5, 0.1196], ["N", 0.5, 0.8333, 0.1196], ["N", 0.5, 0.3333, 0.1196], ["N", 0.6667, 0.6667, 0.1196], ["N", 0.8333, 1.0, 0.1196], ["N", 0.6667, 0.1667, 0.1196], ["N", 0.8333, 0.5, 0.1196], ["N", 0.0, 0.8333, 0.1196], ["N", 1.0, 0.3333, 0.1196], ["Ga", 0.1667, 0.6667, 0.1597], ["Ga", 0.3333, 1.0, 0.1597], ["Ga", 0.1667, 0.1667, 0.1597], ["Ga", 0.3333, 0.5, 0.1597], ["Ga", 0.5, 0.8333, 0.1597], ["Ga", 0.5, 0.3333, 0.1597], ["Ga", 0.6667, 0.6667, 0.1597], ["Ga", 0.8333, 1.0, 0.1597], ["Ga", 0.6667, 0.1667, 0.1597], ["Ga", 0.8333, 0.5, 0.1597], ["Ga", 0.0, 0.8333, 0.1597], ["Ga", 1.0, 0.3333, 0.1597], ["N", 0.0, 0.5, 0.1728], ["N", 0.1667, 0.8333, 0.1728], ["N", 0.0, 0.0, 0.1728], ["N", 0.1667, 0.3333, 0.1728], ["N", 0.3333, 0.6667, 0.1728], ["N", 0.3333, 0.1667, 0.1728], ["N", 0.5, 0.5, 0.1728], ["N", 0.6667, 0.8333, 0.1728], ["N", 0.5, 0.0, 0.1728], ["N", 0.6667, 0.3333, 0.1728], ["N", 0.8333, 0.6667, 0.1728], ["N", 0.8333, 0.1667, 0.1728], ["Ga", 0.0, 0.5, 0.2129], ["Ga", 0.1667, 0.8333, 0.2129], ["Ga", 0.0, 0.0, 0.2129], ["Ga", 0.1667, 0.3333, 0.2129], ["Ga", 0.3333, 0.6667, 0.2129], ["Ga", 0.3333, 0.1667, 0.2129], ["Ga", 0.5, 0.5, 0.2129], ["Ga", 0.6667, 0.8333, 0.2129], ["Ga", 0.5, 0.0, 0.2129], ["Ga", 0.6667, 0.3333, 0.2129], ["Ga", 0.8333, 0.6667, 0.2129], ["Ga", 0.8333, 0.1667, 0.2129], ["N", 0.1667, 0.6667, 0.226], ["N", 0.3333, 1.0, 0.226], ["N", 0.1667, 0.1667, 0.226], ["N", 0.3333, 0.5, 0.226], ["N", 0.5, 0.8333, 0.226], ["N", 0.5, 0.3333, 0.226], ["N", 0.6667, 0.6667, 0.226], ["N", 0.8333, 1.0, 0.226], ["N", 0.6667, 0.1667, 0.226], ["N", 0.8333, 0.5, 0.226], ["N", 0.0, 0.8333, 0.226], ["N", 1.0, 0.3333, 0.226], ["H", 0.3333, 1.0, 0.2469], ["H", 0.1667, 0.1667, 0.2469], ["H", 0.3333, 0.5, 0.2469], ["H", 0.5, 0.8333, 0.2469], ["H", 0.6667, 0.6667, 0.2469], ["H", 0.6667, 0.1667, 0.2469], ["H", 0.8333, 0.5, 0.2469], ["H", 0.0, 0.8333, 0.2469], ["H", 1.0, 0.3333, 0.2469], ["Y", 0.8972, 0.911, 0.766], ["O", 0.8857, 0.3037, 0.8242], ["O", 0.1092, 0.2587, 0.8417], ["O", 0.4657, 0.3764, 0.6701], ["Ca", 0.6331, 0.0583, 0.7588], ["Y", 0.6932, 0.1599, 0.693], ["O", 0.3821, 0.14, 0.9116], ["O", 0.7645, 0.4859, 0.7871], ["Y", 0.1595, 0.1207, 0.8181], ["O", 0.3338, 0.1653, 0.6131], ["O", 0.7965, 0.8673, 0.9019], ["O", 0.2156, 0.3016, 0.7252], ["Y", 0.679, 0.8468, 0.6981], ["O", 0.8818, 0.8972, 0.7206], ["Ca", 0.621, 0.8978, 0.8754], ["O", 0.2232, 0.9327, 0.7173], ["O", 0.1793, 0.0885, 0.6611], ["O", 0.5821, 0.9578, 0.7167], ["O", 0.0934, 0.2483, 0.6122], ["Ca", 0.4903, 0.3628, 0.9408], ["O", 0.7267, 0.7271, 0.7856], ["O", 0.251, 0.5867, 0.9137], ["O", 0.6138, 0.8647, 0.8243], ["O", 0.4423, 0.5308, 0.7713], ["Y", 0.8784, 0.696, 0.8081], ["O", 0.7421, 0.3482, 0.6694], ["O", 0.5439, 0.2811, 0.852], ["Ca", 0.332, 0.1656, 0.6981], ["O", 0.4031, 0.8849, 0.8622], ["Ca", 0.6512, 0.5662, 0.7518], ["Y", 0.359, 0.847, 0.6989], ["O", 0.997, 0.7062, 0.9157], ["O", 0.1561, 0.766, 0.6667], ["O", 0.8168, 0.0751, 0.8611], ["Y", 0.9934, 0.7972, 0.7021], ["O", 0.8445, 0.075, 0.7692], ["Y", 0.6175, 0.4884, 0.8708], ["Ca", 0.4773, 0.066, 0.944], ["O", 0.5884, 0.6257, 0.7088], ["O", 0.5895, 0.9648, 0.919], ["O", 0.4753, 0.0229, 0.6137], ["O", 0.9433, 0.9553, 0.8133], ["O", 0.7879, 0.1181, 0.6124], ["Y", 0.9659, 0.2913, 0.8705], ["Ca", 0.1841, 0.0888, 0.9412], ["Ca", 0.2428, 0.932, 0.7629], ["O", 0.827, 0.6886, 0.6685], ["O", 0.0202, 0.801, 0.7747], ["Ca", 0.8943, 0.4783, 0.7519], ["O", 0.688, 0.8393, 0.9607], ["O", 0.2301, 0.4397, 0.6637], ["O", 0.085, 0.472, 0.7676], ["O", 0.3963, 0.8588, 0.7685], ["O", 0.3518, 0.7422, 0.9654], ["O", 0.1832, 0.0241, 0.8556], ["Ca", 0.4352, 0.895, 0.8157], ["Y", 0.8249, 0.4537, 0.9379], ["Y", 0.2793, 0.3046, 0.6385], ["Y", 0.5745, 0.9202, 0.6335], ["Y", 0.3573, 0.4968, 0.6989], ["O", 0.7647, 0.0385, 0.6678], ["Y", 0.0181, 0.2651, 0.7478], ["O", 0.0156, 0.187, 0.9066], ["O", 0.8706, 0.2099, 0.9598], ["Y", 0.3418, 0.3068, 0.7608], ["O", 0.3228, 0.6317, 0.8108], ["O", 0.0331, 0.5253, 0.6156], ["Y", 0.7006, 0.3206, 0.8189], ["O", 0.8123, 0.6635, 0.6102], ["O", 0.1233, 0.8322, 0.6113], ["Y", 0.8027, 0.0664, 0.8166], ["Ca", 0.5525, 0.2635, 0.6371], ["O", 0.1421, 0.2633, 0.7838], ["Y", 0.2729, 0.9786, 0.6399], ["Ca", 0.3139, 0.6375, 0.8682], ["Y", 0.5306, 0.6536, 0.8135], ["O", 0.969, 0.966, 0.9584], ["O", 0.1932, 0.3062, 0.961], ["Ca", 0.4831, 0.7044, 0.9385], ["O", 0.6234, 0.1123, 0.8029], ["O", 0.85, 0.6011, 0.7226], ["Ca", 0.9779, 0.5938, 0.8769], ["O", 0.466, 0.4623, 0.6133], ["O", 0.369, 0.1729, 0.9657], ["Y", 0.1159, 0.4217, 0.8136], ["O", 0.5137, 0.3427, 0.7297], ["O", 0.5018, 0.5392, 0.9617], ["O", 0.7273, 0.3547, 0.6104], ["O", 0.6862, 0.5107, 0.9122], ["Y", 0.3841, 0.0742, 0.8712], ["O", 0.7032, 0.8442, 0.614], ["O", 0.5089, 0.5971, 0.8572], ["Y", 0.8431, 0.758, 0.9346], ["Ca", 0.2388, 0.6194, 0.6439], ["Y", 0.0805, 0.3669, 0.935], ["Ca", 0.8767, 0.3184, 0.6336], ["Y", 0.6722, 0.4826, 0.6931], ["O", 0.8206, 0.2613, 0.7308], ["Y", 0.3124, 0.636, 0.7628], ["O", 0.8269, 0.6155, 0.9653], ["O", 0.4825, 0.7728, 0.6696], ["O", 0.3931, 0.7227, 0.6126], ["Y", 0.1733, 0.7081, 0.9392], ["Y", 0.9615, 0.6608, 0.6357], ["O", 0.3077, 0.1294, 0.7858], ["Ca", 0.6348, 0.6388, 0.635], ["O", 0.9201, 0.4002, 0.9036], ["O", 0.199, 0.888, 0.9614], ["O", 0.3003, 0.6425, 0.7184], ["O", 0.4614, 0.0603, 0.6731], ["Ca", 0.9178, 0.04, 0.6327], ["O", 0.8069, 0.5678, 0.8462], ["O", 0.6484, 0.3002, 0.9606], ["Ca", 0.9802, 0.0141, 0.8748], ["O", 0.0299, 0.5138, 0.961], ["O", 0.0997, 0.5159, 0.8534], ["Y", 0.7996, 0.0249, 0.9336]]}, "structure_after_r2scan": {"lattice_angstrom": [[9.567, 5.524, 0.0], [-9.567, 5.524, 0.0], [0.0, 0.0, 48.796]], "sites_fractional": [["Ga", 0.0032, 0.5047, 0.577], ["Ga", 0.161, 0.8314, 0.5744], ["Ga", 0.0026, 0.0015, 0.5664], ["Ga", 0.1497, 0.3219, 0.5764], ["Ga", 0.3416, 0.6739, 0.5766], ["Ga", 0.3342, 0.1664, 0.5753], ["Ga", 0.4888, 0.4895, 0.5765], ["Ga", 0.669, 0.833, 0.5761], ["Ga", 0.4938, 0.0061, 0.5761], ["Ga", 0.6754, 0.3398, 0.5748], ["Ga", 0.8262, 0.6652, 0.5734], ["Ga", 0.8226, 0.1612, 0.5761], ["N", 0.1705, 0.6685, 0.5628], ["N", 0.3266, 0.9978, 0.5615], ["N", 0.1698, 0.169, 0.5607], ["N", 0.3226, 0.4943, 0.5638], ["N", 0.5068, 0.8429, 0.5625], ["N", 0.5018, 0.3318, 0.5621], ["N", 0.6554, 0.6616, 0.5621], ["N", 0.8336, 0.0002, 0.5616], ["N", 0.6619, 0.1664, 0.5616], ["N", 0.8404, 0.5066, 0.5611], ["N", 0.9954, 0.8313, 0.5602], ["N", 0.9901, 0.3316, 0.563], ["Ga", 0.1673, 0.6661, 0.5225], ["Ga", 0.3331, 0.9999, 0.5219], ["Ga", 0.1699, 0.1697, 0.5208], ["Ga", 0.3319, 0.4995, 0.5231], ["Ga", 0.5009, 0.8352, 0.5226], ["Ga", 0.501, 0.3337, 0.5222], ["Ga", 0.6641, 0.6656, 0.5222], ["Ga", 0.8308, 0.0001, 0.5211], ["Ga", 0.6654, 0.1664, 0.5221], ["Ga", 0.8348, 0.5003, 0.5218], ["Ga", 0.9996, 0.8311, 0.5204], ["Ga", 0.9985, 0.3336, 0.5227], ["N", 0.0, 0.5, 0.5087], ["N", 0.1667, 0.8333, 0.5087], ["N", 0.0, 0.0, 0.5087], ["N", 0.1667, 0.3333, 0.5087], ["N", 0.3333, 0.6667, 0.5087], ["N", 0.3333, 0.1667, 0.5087], ["N", 0.5, 0.5, 0.5087], ["N", 0.6667, 0.8333, 0.5087], ["N", 0.5, 0.0, 0.5087], ["N", 0.6667, 0.3333, 0.5087], ["N", 0.8333, 0.6667, 0.5087], ["N", 0.8333, 0.1667, 0.5087], ["Ga", 0.0, 0.5, 0.4685], ["Ga", 0.1667, 0.8333, 0.4685], ["Ga", 0.0, 0.0, 0.4685], ["Ga", 0.1667, 0.3333, 0.4685], ["Ga", 0.3333, 0.6667, 0.4685], ["Ga", 0.3333, 0.1667, 0.4685], ["Ga", 0.5, 0.5, 0.4685], ["Ga", 0.6667, 0.8333, 0.4685], ["Ga", 0.5, 0.0, 0.4685], ["Ga", 0.6667, 0.3333, 0.4685], ["Ga", 0.8333, 0.6667, 0.4685], ["Ga", 0.8333, 0.1667, 0.4685], ["N", 0.1667, 0.6667, 0.4554], ["N", 0.3333, 1.0, 0.4554], ["N", 0.1667, 0.1667, 0.4554], ["N", 0.3333, 0.5, 0.4554], ["N", 0.5, 0.8333, 0.4554], ["N", 0.5, 0.3333, 0.4554], ["N", 0.6667, 0.6667, 0.4554], ["N", 0.8333, 1.0, 0.4554], ["N", 0.6667, 0.1667, 0.4554], ["N", 0.8333, 0.5, 0.4554], ["N", 0.0, 0.8333, 0.4554], ["N", 1.0, 0.3333, 0.4554], ["Ga", 0.1667, 0.6667, 0.4153], ["Ga", 0.3333, 1.0, 0.4153], ["Ga", 0.1667, 0.1667, 0.4153], ["Ga", 0.3333, 0.5, 0.4153], ["Ga", 0.5, 0.8333, 0.4153], ["Ga", 0.5, 0.3333, 0.4153], ["Ga", 0.6667, 0.6667, 0.4153], ["Ga", 0.8333, 1.0, 0.4153], ["Ga", 0.6667, 0.1667, 0.4153], ["Ga", 0.8333, 0.5, 0.4153], ["Ga", 0.0, 0.8333, 0.4153], ["Ga", 1.0, 0.3333, 0.4153], ["N", 0.0, 0.5, 0.4022], ["N", 0.1667, 0.8333, 0.4022], ["N", 0.0, 0.0, 0.4022], ["N", 0.1667, 0.3333, 0.4022], ["N", 0.3333, 0.6667, 0.4022], ["N", 0.3333, 0.1667, 0.4022], ["N", 0.5, 0.5, 0.4022], ["N", 0.6667, 0.8333, 0.4022], ["N", 0.5, 0.0, 0.4022], ["N", 0.6667, 0.3333, 0.4022], ["N", 0.8333, 0.6667, 0.4022], ["N", 0.8333, 0.1667, 0.4022], ["Ga", 0.0, 0.5, 0.3621], ["Ga", 0.1667, 0.8333, 0.3621], ["Ga", 0.0, 0.0, 0.3621], ["Ga", 0.1667, 0.3333, 0.3621], ["Ga", 0.3333, 0.6667, 0.3621], ["Ga", 0.3333, 0.1667, 0.3621], ["Ga", 0.5, 0.5, 0.3621], ["Ga", 0.6667, 0.8333, 0.3621], ["Ga", 0.5, 0.0, 0.3621], ["Ga", 0.6667, 0.3333, 0.3621], ["Ga", 0.8333, 0.6667, 0.3621], ["Ga", 0.8333, 0.1667, 0.3621], ["N", 0.1667, 0.6667, 0.349], ["N", 0.3333, 1.0, 0.349], ["N", 0.1667, 0.1667, 0.349], ["N", 0.3333, 0.5, 0.349], ["N", 0.5, 0.8333, 0.349], ["N", 0.5, 0.3333, 0.349], ["N", 0.6667, 0.6667, 0.349], ["N", 0.8333, 1.0, 0.349], ["N", 0.6667, 0.1667, 0.349], ["N", 0.8333, 0.5, 0.349], ["N", 0.0, 0.8333, 0.349], ["N", 1.0, 0.3333, 0.349], ["H", 0.3333, 1.0, 0.3281], ["H", 0.1667, 0.1667, 0.3281], ["H", 0.3333, 0.5, 0.3281], ["H", 0.5, 0.8333, 0.3281], ["H", 0.6667, 0.6667, 0.3281], ["H", 0.6667, 0.1667, 0.3281], ["H", 0.8333, 0.5, 0.3281], ["H", 0.0, 0.8333, 0.3281], ["H", 1.0, 0.3333, 0.3281], ["Ga", 0.0039, 0.5011, 0.0001], ["Ga", 0.1728, 0.8413, 0.9981], ["Ga", 0.9946, 0.9925, 0.9972], ["Ga", 0.1724, 0.3294, 0.9984], ["Ga", 0.3313, 0.6685, 0.0004], ["Ga", 0.3356, 0.17, 0.0015], ["Ga", 0.5014, 0.5086, 0.9986], ["Ga", 0.6726, 0.8332, 0.9985], ["Ga", 0.5032, 0.9969, 0.0093], ["Ga", 0.6601, 0.3277, 0.9991], ["Ga", 0.8312, 0.6573, 0.0015], ["Ga", 0.8416, 0.1733, 0.9979], ["N", 0.1655, 0.6714, 0.0132], ["N", 0.3377, 0.0021, 0.0144], ["N", 0.162, 0.1589, 0.0128], ["N", 0.3317, 0.5009, 0.0128], ["N", 0.5051, 0.8305, 0.0139], ["N", 0.5023, 0.3402, 0.0132], ["N", 0.6699, 0.669, 0.0135], ["N", 0.8354, 0.0035, 0.0119], ["N", 0.6712, 0.1667, 0.013], ["N", 0.832, 0.4895, 0.0134], ["N", 0.0005, 0.8305, 0.012], ["N", 0.0071, 0.3357, 0.0124], ["Ga", 0.1659, 0.6674, 0.0529], ["Ga", 0.3311, 0.9999, 0.0543], ["Ga", 0.1646, 0.1654, 0.0526], ["Ga", 0.3328, 0.4992, 0.0526], ["Ga", 0.501, 0.8301, 0.0541], ["Ga", 0.5009, 0.3355, 0.0529], ["Ga", 0.6665, 0.6666, 0.053], ["Ga", 0.8341, 0.0007, 0.0521], ["Ga", 0.6705, 0.1699, 0.0537], ["Ga", 0.8335, 0.4986, 0.0531], ["Ga", 0.0002, 0.8337, 0.0523], ["Ga", 0.0017, 0.3339, 0.0524], ["N", 0.0, 0.5, 0.0663], ["N", 0.1667, 0.8333, 0.0663], ["N", 0.0, 0.0, 0.0663], ["N", 0.1667, 0.3333, 0.0663], ["N", 0.3333, 0.6667, 0.0663], ["N", 0.3333, 0.1667, 0.0663], ["N", 0.5, 0.5, 0.0663], ["N", 0.6667, 0.8333, 0.0663], ["N", 0.5, 0.0, 0.0663], ["N", 0.6667, 0.3333, 0.0663], ["N", 0.8333, 0.6667, 0.0663], ["N", 0.8333, 0.1667, 0.0663], ["Ga", 0.0, 0.5, 0.1064], ["Ga", 0.1667, 0.8333, 0.1064], ["Ga", 0.0, 0.0, 0.1064], ["Ga", 0.1667, 0.3333, 0.1064], ["Ga", 0.3333, 0.6667, 0.1064], ["Ga", 0.3333, 0.1667, 0.1064], ["Ga", 0.5, 0.5, 0.1064], ["Ga", 0.6667, 0.8333, 0.1064], ["Ga", 0.5, 0.0, 0.1064], ["Ga", 0.6667, 0.3333, 0.1064], ["Ga", 0.8333, 0.6667, 0.1064], ["Ga", 0.8333, 0.1667, 0.1064], ["N", 0.1667, 0.6667, 0.1196], ["N", 0.3333, 1.0, 0.1196], ["N", 0.1667, 0.1667, 0.1196], ["N", 0.3333, 0.5, 0.1196], ["N", 0.5, 0.8333, 0.1196], ["N", 0.5, 0.3333, 0.1196], ["N", 0.6667, 0.6667, 0.1196], ["N", 0.8333, 1.0, 0.1196], ["N", 0.6667, 0.1667, 0.1196], ["N", 0.8333, 0.5, 0.1196], ["N", 0.0, 0.8333, 0.1196], ["N", 1.0, 0.3333, 0.1196], ["Ga", 0.1667, 0.6667, 0.1597], ["Ga", 0.3333, 1.0, 0.1597], ["Ga", 0.1667, 0.1667, 0.1597], ["Ga", 0.3333, 0.5, 0.1597], ["Ga", 0.5, 0.8333, 0.1597], ["Ga", 0.5, 0.3333, 0.1597], ["Ga", 0.6667, 0.6667, 0.1597], ["Ga", 0.8333, 1.0, 0.1597], ["Ga", 0.6667, 0.1667, 0.1597], ["Ga", 0.8333, 0.5, 0.1597], ["Ga", 0.0, 0.8333, 0.1597], ["Ga", 1.0, 0.3333, 0.1597], ["N", 0.0, 0.5, 0.1728], ["N", 0.1667, 0.8333, 0.1728], ["N", 0.0, 0.0, 0.1728], ["N", 0.1667, 0.3333, 0.1728], ["N", 0.3333, 0.6667, 0.1728], ["N", 0.3333, 0.1667, 0.1728], ["N", 0.5, 0.5, 0.1728], ["N", 0.6667, 0.8333, 0.1728], ["N", 0.5, 0.0, 0.1728], ["N", 0.6667, 0.3333, 0.1728], ["N", 0.8333, 0.6667, 0.1728], ["N", 0.8333, 0.1667, 0.1728], ["Ga", 0.0, 0.5, 0.2129], ["Ga", 0.1667, 0.8333, 0.2129], ["Ga", 0.0, 0.0, 0.2129], ["Ga", 0.1667, 0.3333, 0.2129], ["Ga", 0.3333, 0.6667, 0.2129], ["Ga", 0.3333, 0.1667, 0.2129], ["Ga", 0.5, 0.5, 0.2129], ["Ga", 0.6667, 0.8333, 0.2129], ["Ga", 0.5, 0.0, 0.2129], ["Ga", 0.6667, 0.3333, 0.2129], ["Ga", 0.8333, 0.6667, 0.2129], ["Ga", 0.8333, 0.1667, 0.2129], ["N", 0.1667, 0.6667, 0.226], ["N", 0.3333, 1.0, 0.226], ["N", 0.1667, 0.1667, 0.226], ["N", 0.3333, 0.5, 0.226], ["N", 0.5, 0.8333, 0.226], ["N", 0.5, 0.3333, 0.226], ["N", 0.6667, 0.6667, 0.226], ["N", 0.8333, 1.0, 0.226], ["N", 0.6667, 0.1667, 0.226], ["N", 0.8333, 0.5, 0.226], ["N", 0.0, 0.8333, 0.226], ["N", 1.0, 0.3333, 0.226], ["H", 0.3333, 1.0, 0.2469], ["H", 0.1667, 0.1667, 0.2469], ["H", 0.3333, 0.5, 0.2469], ["H", 0.5, 0.8333, 0.2469], ["H", 0.6667, 0.6667, 0.2469], ["H", 0.6667, 0.1667, 0.2469], ["H", 0.8333, 0.5, 0.2469], ["H", 0.0, 0.8333, 0.2469], ["H", 1.0, 0.3333, 0.2469], ["Y", 0.8677, 0.9004, 0.7682], ["O", 0.8531, 0.2885, 0.8255], ["O", 0.0878, 0.2561, 0.8427], ["O", 0.4397, 0.3569, 0.6708], ["Ca", 0.6019, 0.0458, 0.7595], ["Y", 0.6627, 0.1472, 0.6934], ["O", 0.362, 0.1422, 0.9109], ["O", 0.7295, 0.4688, 0.7873], ["Y", 0.131, 0.114, 0.8188], ["O", 0.3247, 0.1618, 0.6129], ["O", 0.7745, 0.8567, 0.903], ["O", 0.1789, 0.2881, 0.7264], ["Y", 0.6459, 0.8377, 0.6987], ["O", 0.8445, 0.8782, 0.7226], ["Ca", 0.5907, 0.8872, 0.8762], ["O", 0.1857, 0.9158, 0.718], ["O", 0.156, 0.0822, 0.6594], ["O", 0.5514, 0.9472, 0.7177], ["O", 0.0882, 0.2451, 0.6113], ["Ca", 0.483, 0.3561, 0.9408], ["O", 0.6962, 0.7136, 0.7867], ["O", 0.2317, 0.5707, 0.9129], ["O", 0.5823, 0.8507, 0.8256], ["O", 0.411, 0.5215, 0.7713], ["Y", 0.8426, 0.6723, 0.8082], ["O", 0.7182, 0.3367, 0.6701], ["O", 0.5071, 0.2619, 0.8512], ["Ca", 0.3013, 0.151, 0.6979], ["O", 0.3739, 0.8738, 0.8632], ["Ca", 0.6195, 0.5595, 0.7511], ["Y", 0.3276, 0.8357, 0.6991], ["O", 0.9817, 0.6949, 0.9166], ["O", 0.1492, 0.7621, 0.6662], ["O", 0.7886, 0.0637, 0.8624], ["Y", 0.9569, 0.7823, 0.7042], ["O", 0.8112, 0.0622, 0.7705], ["Y", 0.5789, 0.4651, 0.871], ["Ca", 0.4424, 0.0522, 0.9442], ["O", 0.5614, 0.6152, 0.707], ["O", 0.5641, 0.9529, 0.9202], ["O", 0.469, 0.0206, 0.6141], ["O", 0.9138, 0.9504, 0.8144], ["O", 0.784, 0.1207, 0.6128], ["Y", 0.942, 0.2804, 0.8711], ["Ca", 0.1672, 0.1099, 0.9392], ["Ca", 0.2088, 0.9174, 0.7636], ["O", 0.811, 0.673, 0.6687], ["O", 0.9863, 0.7857, 0.7756], ["Ca", 0.8576, 0.4607, 0.7523], ["O", 0.6804, 0.8351, 0.9608], ["O", 0.2169, 0.4337, 0.6636], ["O", 0.0506, 0.4612, 0.7684], ["O", 0.3624, 0.8453, 0.7696], ["O", 0.3334, 0.7131, 0.9648], ["O", 0.1522, 0.0131, 0.8559], ["Ca", 0.4042, 0.8818, 0.8165], ["Y", 0.8093, 0.4478, 0.9388], ["Y", 0.2692, 0.3021, 0.6381], ["Y", 0.5654, 0.9146, 0.6333], ["Y", 0.3299, 0.48, 0.7004], ["O", 0.7397, 0.0279, 0.6689], ["Y", 0.9841, 0.2522, 0.7492], ["O", 0.9973, 0.1753, 0.9072], ["O", 0.8578, 0.2006, 0.9603], ["Y", 0.3085, 0.2961, 0.7612], ["O", 0.2912, 0.6201, 0.8117], ["O", 0.0248, 0.5201, 0.6159], ["Y", 0.6678, 0.3055, 0.8193], ["O", 0.8186, 0.6744, 0.6102], ["O", 0.1236, 0.8262, 0.6112], ["Y", 0.7697, 0.0538, 0.8176], ["Ca", 0.5389, 0.2659, 0.6362], ["O", 0.1103, 0.2544, 0.7848], ["Y", 0.2629, 0.9772, 0.64], ["Ca", 0.2816, 0.6238, 0.8677], ["Y", 0.4988, 0.6405, 0.8141], ["O", 0.9666, 0.9615, 0.959], ["O", 0.1771, 0.3046, 0.9611], ["Ca", 0.4738, 0.692, 0.9384], ["O", 0.5911, 0.0972, 0.8039], ["O", 0.8139, 0.5855, 0.7238], ["Ca", 0.9343, 0.5726, 0.8782], ["O", 0.4686, 0.4572, 0.6138], ["O", 0.3471, 0.1695, 0.9651], ["Y", 0.0822, 0.4117, 0.8143], ["O", 0.4776, 0.3385, 0.7297], ["O", 0.4948, 0.5316, 0.9619], ["O", 0.7189, 0.3596, 0.6109], ["O", 0.6719, 0.4933, 0.9105], ["Y", 0.3518, 0.0612, 0.8714], ["O", 0.7007, 0.8464, 0.6142], ["O", 0.477, 0.5797, 0.8572], ["Y", 0.8393, 0.7613, 0.9357], ["Ca", 0.2354, 0.6197, 0.644], ["Y", 0.0608, 0.3594, 0.935], ["Ca", 0.8602, 0.3172, 0.6347], ["Y", 0.6444, 0.4701, 0.6928], ["O", 0.7851, 0.2464, 0.7319], ["Y", 0.279, 0.6238, 0.7633], ["O", 0.8077, 0.6094, 0.9654], ["O", 0.4579, 0.7749, 0.6695], ["O", 0.3911, 0.7152, 0.6125], ["Y", 0.1638, 0.6973, 0.9383], ["Y", 0.959, 0.659, 0.6361], ["O", 0.2694, 0.1156, 0.7855], ["Ca", 0.6375, 0.6412, 0.6339], ["O", 0.8986, 0.3852, 0.905], ["O", 0.2074, 0.8808, 0.9612], ["O", 0.2782, 0.6317, 0.7188], ["O", 0.4335, 0.0558, 0.6756], ["Ca", 0.9131, 0.0431, 0.634], ["O", 0.7656, 0.5424, 0.8459], ["O", 0.6335, 0.2912, 0.9615], ["Ca", 0.9496, 0.9992, 0.8744], ["O", 0.0152, 0.5085, 0.9612], ["O", 0.064, 0.5058, 0.854], ["Y", 0.7761, 0.0179, 0.9333]]}, "definitions": "The barrier for holes is the channel's valence edge less the insulator's, and that for electrons is the insulator's conduction edge less the channel's. By our own rule, the glass's valence edge passes over one filled level for every 20 anions, which in oxides usually puts it 0.2 to 0.7 eV under the highest, and with nitrogen can put it further. Its conduction edge passes over up to as many empty levels that are spread over fewer than ten atoms.", "run_times": ["r²SCAN and HSE06 on the channel's crystal (4 atoms): 11 s on 16 vCPUs (Intel Xeon).", "melt, quench and vibrations of the glass with PET-MAD, 6 runs (99 atoms): 1,922 to 2,424 s each on 4 vCPUs (AMD EPYC).", "r²SCAN relaxation of the glass in the DFT code, 6 runs (99 atoms): 143 to 501 s each on 16 vCPUs (AMD EPYC).", "levels of the glass in the DFT code, once with HSE06 and twice with dielectric-dependent PBE0, 6 runs (99 atoms): 235 to 423 s each on 16 vCPUs (AMD EPYC, Intel Xeon).", "melt and quench of the insulator on the channel with PET-MAD, 10 runs (285 atoms): 767 to 13,696 s each on 16 vCPUs (AMD EPYC, Intel Xeon).", "r²SCAN relaxation of the stack in the DFT code, 10 runs (375 atoms): 377 to 1,070 s each on 16 vCPUs (AMD EPYC, Intel Xeon)."]}